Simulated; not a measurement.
{"material": "amorphous SiO₂/largely crystalline HfO₂ with an oxide layer of 75% Ca and 25% Nb", "family": "dipole layers between amorphous silica and largely crystalline hafnia", "design": {"dopant": "Nb", "codopant": "Ca", "share": 75}, "added_cations_1e14_per_cm2": {"Ca": 5.44, "Nb": 1.81}, "method": "Learned potentials made this structure. NEP89 quenched the two films, and PET-MAD relaxed them, and then, with every mass set to 25 u, melted the middle of the stack at 5000 K, held it at 3200 K for 4.5 ps, cooled it to 1400 K in 9 ps and then to 100 K, and relaxed it. r²SCAN at 500 eV (PAW, Γ point, dipole correction) then relaxed it for up to 12 steps, towards 0.12 eV/Å. Atoms tagged 0 stayed where the potentials put them, and those tagged 2 moved as one body. The undoped stacks' and crystalline oxides' values were calculated beforehand in the DFT code, with the same PAW files. A threshold shift is the vacuum step of a blank, which is the same stack with a layer of HfO₂, less this stack's.", "check_against_measurements": "This method missed its check: for six elements, differences between mean shifts were 0.32 V off, where 0.25 was allowed and predicting no change gives 0.44. That supports a large change's direction, and not its size. The other quantities are unchecked. No measured shift was compared for Ca. No measured shift was compared for Nb.", "limits": "There is no silicon channel, gate metal or fixed charge, and the layer was put at the interface by hand. The potentials have no explicit long-range electrostatics. PET-MAD's energies favour large dipoles more than r²SCAN's do, so it probably exaggerates differences between layers. The slab's free faces can set its gap. The melt's height is fixed by an assumed volume for each oxide, which the added thickness mostly repeats.", "note": "This is one small glass. Its step scatters from glass to glass by 0.6 to 1.2 V, depending on the layer, so only the mean of many is a prediction. A state's shares are as the DFT code divides it among the atoms, and another division would give other shares.", "zero_of_the_shifts": "The blank only adds HfO₂ to HfO₂, which should shift nothing, yet its vacuum step lies 0.26 ± 0.05 V from that of the stack with no layer, for an unknown cause. So the zero of these shifts is unsure by about that much, and those from the blank were mostly more negative than the measured ones.", "threshold_shift_of_all_cells_V": {"mean": -0.777, "standard_error": 0.077, "cells": 128, "mean_from_the_stack_with_no_layer": -0.513}, "r2SCAN": {"vacuum_step_hafnia_less_silica_eV": 1.564, "slab_gap_eV": 2.943, "highest_filled_state_shares": {"O": 0.95, "Si": 0.0, "Hf": 0.04, "Ca": 0.0, "Nb": 0.0}, "lowest_empty_state_shares": {"O": 0.71, "Si": 0.25, "Hf": 0.0, "Ca": 0.03, "Nb": 0.0}, "threshold_shift_V": -3.187, "largest_force_left_eV_per_angstrom": 0.1, "dopants": {"Ca": {"effective_coordination_number": 4.53, "oxygen_bond_angstrom": 2.311, "share_of_its_oxygens_on_Si": 0.48, "share_of_its_oxygens_on_Hf": 0.48}, "Nb": {"effective_coordination_number": 4.47, "oxygen_bond_angstrom": 1.902, "share_of_its_oxygens_on_Si": 0.44, "share_of_its_oxygens_on_Hf": 0.44}}, "Si_O_Si_bridges": 43, "oxygens_on_one_Si": 10, "O_O_bonds": 0}, "structure_from_the_learned_potentials": {"cell_angstrom": [10.5, 10.5, 29.0], "elements": "O Si O Si O O O Si Si Si Si O O O O O O O Si O O O O O O O O Si Si O O O Si Si Si Si O O O O O Si O Si Si O O Si O O O Si Si Si O O Si O O O O O O O O O O Si Si O O Si O O O O Hf O Hf O Hf O O O O O O O Hf O O O O Hf O Hf Hf Hf Hf Hf O O O O O O O O Hf Hf O O O O O O O O Hf Hf O O Hf O Hf O O Hf O Hf O Hf O O Hf O Hf O Hf Hf O Hf O O Ca O O Nb O O O O Ca O Nb Ca O O Ca O O Ca Ca", "tags": "1110001101110111100011001101110100101100111100011110000000010000010000011221121111111212211212212211222212111121112221121222222221121121221211221111111111111111111", "positions_angstrom": [[10.415, 10.489, 11.792], [5.07, 10.205, 13.04], [6.848, 2.16, 10.4], [8.991, 2.382, 6.437], [5.299, 9.043, 7.336], [9.316, 6.219, 5.351], [0.412, 2.567, 11.07], [9.786, 1.372, 11.307], [4.609, 7.704, 7.919], [2.0, 2.824, 11.642], [7.001, 1.792, 12.042], [4.287, 3.244, 14.788], [9.418, 9.768, 7.699], [1.841, 10.027, 10.156], [7.097, 5.501, 9.922], [2.877, 4.21, 12.003], [4.232, 5.096, 9.793], [3.86, 3.095, 8.224], [1.38, 1.75, 6.796], [6.755, 5.609, 5.344], [1.711, 2.244, 13.132], [4.459, 7.884, 9.505], [10.026, 8.776, 5.35], [5.055, 3.831, 6.085], [5.541, 5.051, 12.022], [9.129, 1.207, 9.775], [8.08, 2.36, 7.791], [4.048, 5.184, 11.414], [9.095, 5.682, 13.583], [9.483, 6.899, 14.592], [10.437, 7.407, 7.549], [8.624, 1.838, 12.283], [5.292, 5.45, 6.017], [2.692, 6.386, 6.368], [2.622, 0.777, 9.532], [8.342, 5.941, 8.977], [6.133, 7.488, 11.431], [9.697, 5.45, 9.665], [0.071, 2.704, 6.71], [8.96, 0.892, 5.733], [1.83, 4.247, 9.685], [4.607, 7.931, 11.119], [0.039, 5.305, 12.943], [0.748, 9.275, 11.103], [9.948, 10.167, 6.2], [8.339, 5.241, 7.536], [8.464, 3.611, 5.518], [7.609, 1.468, 9.139], [1.158, 8.135, 12.117], [3.569, 6.736, 11.682], [4.327, 9.336, 11.813], [4.161, 2.634, 6.702], [5.199, 0.071, 7.851], [8.218, 5.172, 5.917], [0.951, 0.298, 6.198], [2.693, 2.35, 6.031], [10.4, 7.28, 5.918], [2.547, 5.174, 7.461], [3.906, 0.121, 8.83], [10.325, 8.51, 9.966], [8.208, 7.57, 8.818], [5.4, 6.366, 7.384], [3.919, 6.022, 5.334], [6.625, 0.3, 8.559], [1.715, 1.569, 8.36], [2.915, 1.866, 10.692], [4.995, 1.237, 6.725], [9.597, 8.398, 8.548], [3.162, 4.442, 8.789], [3.12, 7.67, 7.262], [1.366, 6.71, 5.516], [6.765, 5.997, 11.437], [5.262, 8.255, 17.938], [1.859, 9.71, 23.662], [1.86, 6.213, 23.666], [0.194, 2.782, 19.804], [3.897, 4.469, 19.6], [1.857, 2.71, 23.662], [3.561, 4.508, 16.284], [8.182, 9.694, 19.871], [4.081, 0.901, 19.519], [0.217, 6.255, 19.969], [5.436, 2.681, 19.918], [10.345, 5.01, 17.755], [5.452, 9.713, 20.043], [4.264, 4.463, 21.653], [2.658, 0.782, 17.98], [9.514, 4.468, 21.651], [3.01, 7.961, 23.238], [2.878, 9.69, 19.879], [0.17, 9.699, 20.018], [9.517, 7.96, 21.653], [2.902, 2.607, 19.702], [3.006, 0.961, 23.235], [6.785, 0.963, 21.849], [1.41, 6.333, 18.133], [0.424, 9.711, 22.133], [5.675, 6.212, 22.137], [4.012, 7.988, 19.523], [9.233, 7.899, 19.516], [9.511, 0.967, 21.65], [1.539, 4.463, 21.848], [9.55, 9.715, 23.601], [9.548, 2.715, 23.602], [5.26, 6.188, 20.02], [9.552, 6.212, 23.608], [8.163, 2.732, 19.715], [7.895, 8.04, 17.867], [1.383, 9.697, 18.442], [9.227, 4.545, 19.44], [6.789, 4.464, 21.847], [2.394, 4.422, 18.098], [2.63, 8.179, 17.829], [5.466, 5.315, 15.522], [4.26, 0.962, 21.652], [7.111, 6.212, 23.665], [4.301, 9.713, 23.61], [4.92, 4.266, 17.866], [6.71, 2.656, 18.227], [8.256, 0.963, 23.234], [0.106, 7.987, 17.938], [4.301, 6.21, 23.606], [8.26, 7.962, 23.236], [1.544, 7.962, 21.846], [3.007, 4.46, 23.236], [7.108, 2.714, 23.663], [6.791, 7.961, 21.848], [5.671, 2.714, 22.136], [7.11, 9.711, 23.663], [9.27, 1.003, 19.508], [2.527, 0.194, 15.288], [5.672, 9.711, 22.137], [0.151, 0.889, 17.99], [5.338, 0.741, 17.925], [0.421, 2.713, 22.133], [8.165, 6.218, 19.732], [8.258, 4.463, 23.236], [1.535, 0.962, 21.846], [1.536, 2.481, 18.182], [0.423, 6.213, 22.137], [7.843, 0.914, 18.015], [6.768, 9.681, 18.443], [4.266, 7.968, 21.655], [4.298, 2.712, 23.605], [10.401, 3.48, 9.031], [2.301, 6.042, 16.032], [8.166, 4.686, 14.544], [2.907, 1.773, 14.54], [5.214, 9.391, 14.378], [2.235, 2.847, 16.149], [4.158, 1.038, 13.289], [2.844, 6.296, 19.593], [0.808, 6.106, 11.025], [6.665, 2.695, 16.078], [6.345, 3.833, 14.751], [6.407, 6.216, 18.181], [7.745, 4.401, 17.885], [6.434, 0.305, 12.302], [4.166, 9.472, 16.299], [6.415, 2.863, 13.055], [8.077, 6.003, 12.333], [1.173, 7.01, 14.199], [8.838, 6.122, 16.532]]}, "structure_after_r2SCAN": {"cell_angstrom": [10.5, 10.5, 29.0], "elements": "O Si O Si O O O Si Si Si Si O O O O O O O Si O O O O O O O O Si Si O O O Si Si Si Si O O O O O Si O Si Si O O Si O O O Si Si Si O O Si O O O O O O O O O O Si Si O O Si O O O O Hf O Hf O Hf O O O O O O O Hf O O O O Hf O Hf Hf Hf Hf Hf O O O O O O O O Hf Hf O O O O O O O O Hf Hf O O Hf O Hf O O Hf O Hf O Hf O O Hf O Hf O Hf Hf O Hf O O Ca O O Nb O O O O Ca O Nb Ca O O Ca O O Ca Ca", "tags": "1110001101110111100011001101110100101100111100011110000000010000010000011221121111111212211212212211222212111121112221121222222221121121221211221111111111111111111", "positions_angstrom": [[10.406, 10.447, 11.788], [5.083, 10.217, 12.943], [6.873, 2.198, 10.348], [8.991, 2.382, 6.437], [5.299, 9.043, 7.336], [9.316, 6.219, 5.351], [0.45, 2.51, 11.052], [9.806, 1.34, 11.298], [4.609, 7.704, 7.919], [2.027, 2.793, 11.671], [7.011, 1.786, 11.977], [4.444, 3.129, 14.769], [9.418, 9.768, 7.699], [1.813, 10.043, 10.11], [7.106, 5.497, 9.916], [2.938, 4.169, 11.972], [4.243, 5.088, 9.781], [3.86, 3.095, 8.224], [1.38, 1.75, 6.796], [6.755, 5.609, 5.344], [1.727, 2.227, 13.143], [4.423, 7.862, 9.492], [10.026, 8.776, 5.35], [5.055, 3.831, 6.085], [5.591, 5.074, 12.009], [9.146, 1.186, 9.755], [8.08, 2.36, 7.791], [4.095, 5.163, 11.41], [9.205, 5.678, 13.476], [9.658, 6.867, 14.479], [10.437, 7.407, 7.549], [8.631, 1.813, 12.244], [5.292, 5.45, 6.017], [2.692, 6.386, 6.368], [2.627, 0.785, 9.531], [8.342, 5.941, 8.977], [6.146, 7.505, 11.381], [9.714, 5.459, 9.627], [0.071, 2.704, 6.71], [8.96, 0.892, 5.733], [1.822, 4.258, 9.659], [4.609, 7.919, 11.106], [0.114, 5.268, 12.779], [0.767, 9.272, 11.085], [9.948, 10.167, 6.2], [8.339, 5.241, 7.536], [8.464, 3.611, 5.518], [7.626, 1.458, 9.13], [1.251, 8.135, 12.056], [3.599, 6.709, 11.676], [4.307, 9.343, 11.732], [4.161, 2.634, 6.702], [5.199, 0.071, 7.851], [8.218, 5.172, 5.917], [0.951, 0.298, 6.198], [2.693, 2.35, 6.031], [10.4, 7.28, 5.918], [2.547, 5.174, 7.461], [3.906, 0.121, 8.83], [10.336, 8.498, 9.955], [8.208, 7.57, 8.818], [5.4, 6.366, 7.384], [3.919, 6.022, 5.334], [6.625, 0.3, 8.559], [1.715, 1.569, 8.36], [2.935, 1.871, 10.675], [4.995, 1.237, 6.725], [9.597, 8.398, 8.548], [3.162, 4.442, 8.789], [3.12, 7.67, 7.262], [1.366, 6.71, 5.516], [6.804, 6.028, 11.431], [5.516, 8.255, 17.807], [2.133, 9.709, 23.526], [2.134, 6.212, 23.53], [0.442, 2.791, 19.696], [4.172, 4.474, 19.484], [2.131, 2.709, 23.526], [3.748, 4.492, 16.185], [8.432, 9.7, 19.73], [4.345, 0.909, 19.396], [0.482, 6.261, 19.834], [5.697, 2.672, 19.776], [10.622, 4.968, 17.647], [5.718, 9.716, 19.9], [4.538, 4.462, 21.517], [2.914, 0.801, 17.863], [9.788, 4.467, 21.516], [3.284, 7.96, 23.102], [3.139, 9.689, 19.738], [0.427, 9.679, 19.873], [9.791, 7.959, 21.517], [3.16, 2.614, 19.596], [3.28, 0.96, 23.099], [7.059, 0.962, 21.713], [1.658, 6.329, 18.071], [0.698, 9.71, 21.997], [5.949, 6.211, 22.001], [4.278, 7.984, 19.406], [9.49, 7.92, 19.39], [9.784, 0.966, 21.514], [1.813, 4.462, 21.712], [9.824, 9.714, 23.465], [9.822, 2.714, 23.466], [5.525, 6.183, 19.867], [9.826, 6.211, 23.472], [8.41, 2.736, 19.586], [8.151, 8.058, 17.712], [1.651, 9.702, 18.316], [9.477, 4.532, 19.318], [7.063, 4.463, 21.711], [2.66, 4.433, 17.991], [2.879, 8.16, 17.703], [5.586, 5.291, 15.347], [4.534, 0.961, 21.516], [7.385, 6.211, 23.53], [4.575, 9.712, 23.474], [5.175, 4.248, 17.725], [6.964, 2.666, 18.103], [8.53, 0.962, 23.098], [0.344, 7.959, 17.793], [4.575, 6.209, 23.47], [8.534, 7.96, 23.101], [1.818, 7.961, 21.71], [3.28, 4.459, 23.1], [7.382, 2.713, 23.528], [7.065, 7.96, 21.712], [5.945, 2.712, 22.0], [7.384, 9.71, 23.527], [9.514, 1.003, 19.385], [2.671, 0.16, 15.244], [5.946, 9.71, 22.001], [0.407, 0.892, 17.891], [5.581, 0.728, 17.771], [0.695, 2.712, 21.997], [8.433, 6.227, 19.554], [8.532, 4.462, 23.1], [1.809, 0.961, 21.71], [1.77, 2.494, 18.118], [0.697, 6.212, 22.001], [8.097, 0.926, 17.884], [7.029, 9.688, 18.3], [4.54, 7.967, 21.519], [4.572, 2.711, 23.469], [10.383, 3.464, 9.071], [2.495, 6.007, 15.867], [8.288, 4.652, 14.382], [2.985, 1.758, 14.53], [5.29, 9.362, 14.241], [2.336, 2.862, 16.055], [4.174, 1.038, 13.169], [3.103, 6.298, 19.495], [0.869, 6.144, 10.934], [6.896, 2.66, 15.953], [6.488, 3.801, 14.667], [6.662, 6.224, 18.039], [8.004, 4.4, 17.736], [6.442, 0.296, 12.17], [4.387, 9.49, 16.256], [6.429, 2.877, 12.947], [8.148, 6.099, 12.271], [1.351, 6.971, 14.132], [9.138, 6.176, 16.496]]}, "run_times": ["melt and quench of 2 cells with the learned potential PET-MAD, 64 runs (163 atoms): 3,437 to 7,328 s each on 4 vCPUs (AMD EPYC).", "r²SCAN relaxation, 128 runs (163 atoms): 124 to 927 s each on 16 vCPUs (AMD EPYC, Intel Xeon).", "HSE06 single point, 4 runs (163 atoms): 582 to 1,084 s each on 16 vCPUs (AMD EPYC, Intel Xeon)."]}